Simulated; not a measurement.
{"material": "I4/mcm Cr₅B₃(001) on Pm-3m VRh₃(100)", "family": "joints between two conductors", "design": {"substrate": "VRh3", "film": "Cr5B3", "fit": 1}, "method": "One abrupt interface between two stoichiometric slabs in vacuum, at 0 K, with the film strained to the substrate. Each crystal was relaxed beforehand in r²SCAN+rVV10 in VASP. The learned potential PET-MAD ranked its faces and endings, and with D3 chose the arrangement, and but for a ferromagnet set the film's thinning and inner displacements and each slab's far face, which DFT holds as they are. r²SCAN+rVV10 in our DFT code (PAW, 480 eV, dipole correction) relaxed up to 6 Å on each side of the interface, and the same atoms of each slab alone, for up to three pairs of endings. The values are those of the pair with the highest work of separation less what its two cuts cost in the potential.", "check_against_measurements": {"summary": "The works were compared with published values for 30 pairs. The 6 pairs of solid elements, whose values rest on estimated surface energies, were 0.27 J/m² off (root mean square), but the 24 of a metal on a carbide, nitride or boride, mostly measured as liquid drops and then raised by 28% (the median by which the solid metals' calculated surface energies exceed their liquids' measured surface tensions), were 1.3 J/m² too high on average, and their differences hardly beat predicting none (1.15 against 1.26 J/m²). The work functions of 41 faces, nearly all of elements, were 0.31 eV off, and 0.11 eV too low on average. Works between other compounds, and the distance, are unchecked. About a fifth of the library was added after this comparison: most of its magnets, ordered alloys and semimetals, every crystal of over 24 atoms, and those with Pr, Nd or a noble gas.", "properties": {"work of separation": {"bar": "missed, with an error in a change of 1.18 J/m², against a bar of 0.45 and 1.44 for predicting no change", "least_change_taken_as_resolved": "1.45 J/m²"}, "contact potential": {"bar": "missed, with an error in a change of 0.41 eV, against a bar of 0.30 and 0.82 for predicting no change", "least_change_taken_as_resolved": "0.45 eV"}}}, "known_limit": "Where a line on other endings gives only their values, their warnings weren't printed. Such an ending may have a field, charge in its bands, next to no gap or rearranged atoms, as about half of those in a test of junctions did.", "warnings": ["Nothing tests whether the two crystals would react, or whether this interface could be grown. Other faces, endings or oxygen contents can give very different values."], "substrate": {"formula": "VRh3", "space_group": "Pm-3m", "lattice_lengths_A": [3.769, 3.769, 3.769], "face": "(100)", "cells_in_the_ending": 1, "outer_planes_before_relaxing": "VRh, Rh₂ at 1.9 Å", "bare_work_function_eV": 5.01}, "film": {"formula": "Cr5B3", "space_group": "I4/mcm", "lattice_lengths_A": [5.404, 5.404, 9.836], "face": "(001)", "cells_in_the_ending": 1, "outer_planes_before_relaxing": "B₂, Cr₄ at 1.0 Å, Cr₂B₄ at 2.5 Å", "bare_work_function_eV": 5.47}, "fit": "1 cell of Cr₅B₃(001) on 2 of VRh₃(100), with [010] along [011], in 28.4 Å² and 80 atoms; the film is strained by −1.4% and −1.4% in the plane and +1.0% along its normal", "values": {"work_of_separation_J_per_m2": 6.34, "shortest_distance_across_A": 2.27, "contact_potential_eV": 0.46}, "standard_errors": {"work_of_separation_J_per_m2": 0.01, "contact_potential_eV": 0.51, "shortest_distance_across_A": 0.07}, "definitions": {"work_of_separation_J_per_m2": "The energy to part the interface into two relaxed slabs, with the film still strained.", "shortest_distance_across_A": "The shortest distance between an atom of the substrate and one of the film.", "contact_potential_eV": "The film's work function less the substrate's, on the bare faces that join.", "standard_errors": "Rough allowances for tied endings, a field in a slab or charge in r²SCAN's bands. They aren't statistical, and leave out the method's own error."}, "search": ["the learned potential PET-MAD, with D3's dispersion, relaxed 48 placings of 6 pairs of endings, and has a work of separation of 6.71 J/m² for this one", "VRh₃ ends, before relaxing and in one cell of its face, in VRh, Rh₂ at 1.9 Å", "Cr₅B₃ ends, before relaxing and in one cell of its face, in B₂, Cr₄ at 1.0 Å, Cr₂B₄ at 2.5 Å"], "other_endings": ["in the same DFT with Cr₅B₃ ending in Cr₄, Cr₂B₄ at 1.4 Å, Cr₄ at 2.9 Å, which ranks 0.03 J/m² behind: contact potential −0.56 eV and work of separation 6.32 J/m²", "in the same DFT with VRh₃ ending in Rh₂, VRh at 1.9 Å and Cr₅B₃ ending in Cr₄, Cr₂B₄ at 1.4 Å, Cr₄ at 2.9 Å, which ranks 0.27 J/m² behind: contact potential −0.23 eV and work of separation 6.09 J/m²", "another pair of endings ties with the first, in this ranking or in the potential's alone, so its values could have come first"], "bonding": "shortest distance across 2.27 Å (B–Rh, the film's atom first); contacts within 1.17 times their covalent radii and 0.7 Å of both atoms' shortest: B–Rh 14.1 per nm² at 2.27 Å, B–V 14.1 per nm² at 2.31 Å, Cr–V 21.1 per nm² at 2.43–2.92 Å, Cr–Rh 21.1 per nm² at 2.44–2.85 Å", "structure": {"cell_A": [[3.769, 3.769, 0.0], [-3.769, 3.769, 0.0], [0.0, 0.0, 43.2]], "symbols": "Rh Rh V Rh Rh Rh V Rh Rh Rh V Rh Rh Rh V Rh Rh Rh V Rh Rh Rh V Rh Rh Rh V Rh Rh Rh V Rh Cr Cr Cr Cr Cr Cr B B B B Cr Cr Cr Cr B B Cr Cr Cr Cr Cr Cr B B B B Cr Cr Cr Cr B B Cr Cr Cr Cr Cr Cr B B B B Cr Cr Cr Cr B B", "substrate_atoms": 32, "positions_from_the_learned_potential_A": [[0.0, 1.89, 7.6], [-1.88, 3.77, 7.6], [-3.77, 3.77, 9.29], [1.88, 1.88, 9.38], [-0.0, 1.88, 11.26], [-1.89, 3.77, 11.26], [0.0, 0.0, 13.1], [1.88, 1.88, 13.1], [0.0, 1.88, 14.98], [-1.88, 3.77, 14.98], [0.0, 0.04, 16.86], [-1.85, 5.65, 16.86], [0.0, 1.89, 18.57], [-1.88, 3.77, 18.79], [0.01, 7.09, 20.66], [1.45, 1.89, 20.72], [0.0, 5.66, 7.6], [1.89, 3.77, 7.6], [0.0, 3.77, 9.29], [1.88, 5.65, 9.38], [-0.0, 5.65, 11.26], [1.88, 3.77, 11.26], [0.0, 3.77, 13.1], [-1.88, 1.88, 13.1], [0.0, 5.65, 14.98], [1.88, 3.77, 14.98], [0.01, 3.73, 16.86], [1.84, 5.65, 16.86], [0.0, 5.65, 18.69], [1.89, 3.77, 18.79], [0.01, 4.22, 20.66], [-1.43, 1.88, 20.72], [1.3, 5.66, 35.6], [0.01, 3.18, 35.6], [-1.28, 5.66, 35.6], [0.01, 0.59, 35.6], [-1.87, 3.77, 34.31], [1.89, 3.77, 34.31], [0.89, 1.89, 34.22], [-0.87, 1.89, 34.22], [0.01, 6.53, 34.22], [0.01, 4.78, 34.22], [-1.29, 5.65, 32.75], [0.01, 0.59, 32.75], [1.31, 5.66, 32.75], [0.01, 3.18, 32.75], [-1.87, 3.77, 31.72], [1.89, 3.77, 31.72], [1.3, 1.89, 30.71], [0.01, 6.94, 30.71], [-1.28, 1.89, 30.71], [0.01, 4.37, 30.71], [1.89, 3.77, 29.25], [-1.88, 3.77, 29.25], [0.9, 5.66, 29.25], [-0.88, 5.65, 29.25], [0.01, 2.78, 29.25], [0.01, 0.99, 29.25], [-1.28, 1.89, 27.8], [0.01, 4.36, 27.8], [1.3, 1.89, 27.8], [0.01, 6.95, 27.8], [1.89, 3.77, 26.78], [-1.88, 3.77, 26.78], [1.3, 5.66, 25.75], [0.01, 3.17, 25.74], [-1.29, 5.65, 25.75], [0.01, 0.6, 25.74], [-1.88, 3.77, 24.26], [1.89, 3.77, 24.26], [0.91, 1.89, 24.29], [-0.89, 1.89, 24.29], [0.01, 6.56, 24.32], [0.01, 4.75, 24.32], [-1.21, 5.66, 22.88], [0.01, 0.62, 22.81], [1.23, 5.66, 22.88], [0.01, 3.15, 22.81], [-1.88, 3.77, 21.93], [1.89, 3.77, 21.92]], "relaxed_positions_A": [[0.0, 1.89, 7.6], [-1.88, 3.77, 7.6], [-3.77, 3.77, 9.29], [1.88, 1.88, 9.38], [-0.0, 1.88, 11.26], [-1.89, 3.77, 11.26], [0.0, 0.0, 13.1], [1.88, 1.88, 13.1], [0.0, 1.88, 14.98], [-1.88, 3.77, 14.98], [0.0, 0.04, 16.87], [-1.85, 5.65, 16.87], [0.0, 1.88, 18.59], [-1.88, 3.77, 18.82], [0.0, 7.05, 20.69], [1.42, 1.89, 20.76], [0.0, 5.66, 7.6], [1.89, 3.77, 7.6], [0.0, 3.77, 9.29], [1.88, 5.65, 9.38], [-0.0, 5.65, 11.26], [1.88, 3.77, 11.26], [0.0, 3.77, 13.1], [-1.88, 1.88, 13.1], [0.0, 5.65, 14.98], [1.88, 3.77, 14.98], [0.0, 3.73, 16.87], [1.85, 5.65, 16.87], [-0.0, 5.65, 18.65], [1.89, 3.77, 18.82], [0.0, 4.26, 20.69], [-1.41, 1.88, 20.76], [1.3, 5.66, 35.65], [0.0, 3.18, 35.65], [-1.29, 5.66, 35.65], [0.0, 0.59, 35.65], [-1.88, 3.77, 34.37], [1.89, 3.77, 34.37], [0.88, 1.89, 34.28], [-0.87, 1.88, 34.27], [0.01, 6.53, 34.27], [0.01, 4.78, 34.28], [-1.29, 5.65, 32.8], [0.01, 0.59, 32.8], [1.3, 5.66, 32.8], [0.01, 3.18, 32.8], [-1.88, 3.77, 31.77], [1.89, 3.77, 31.77], [1.3, 1.89, 30.76], [0.0, 6.94, 30.76], [-1.28, 1.89, 30.76], [0.01, 4.36, 30.76], [1.89, 3.77, 29.31], [-1.88, 3.77, 29.31], [0.9, 5.66, 29.31], [-0.89, 5.65, 29.31], [0.01, 2.78, 29.31], [0.01, 0.99, 29.31], [-1.29, 1.88, 27.85], [0.0, 4.36, 27.85], [1.3, 1.89, 27.85], [0.01, 6.94, 27.85], [1.89, 3.77, 26.82], [-1.88, 3.77, 26.82], [1.29, 5.65, 25.79], [0.0, 3.17, 25.79], [-1.28, 5.65, 25.79], [0.01, 0.6, 25.79], [-1.88, 3.77, 24.31], [1.89, 3.77, 24.31], [0.9, 1.89, 24.33], [-0.89, 1.89, 24.33], [0.0, 6.56, 24.35], [0.0, 4.75, 24.35], [-1.24, 5.65, 22.93], [0.0, 0.6, 22.86], [1.25, 5.65, 22.93], [0.0, 3.17, 22.86], [-1.88, 3.77, 21.93], [1.89, 3.77, 21.93]], "largest_force_eV_per_A": 0.024}, "run_times": ["structure search with the learned potential PET-MAD and D3 (80 atoms): 191 s on 16 vCPUs (AMD EPYC).", "r²SCAN+rVV10 relaxation of a slab in our DFT code, 7 runs (32 to 80 atoms): 38 to 386 s each on 16 vCPUs (AMD EPYC).", "r²SCAN+rVV10 single point of a slab in our DFT code, 7 runs (32 to 80 atoms): 23 to 181 s each on 16 vCPUs (AMD EPYC, Intel Xeon)."]}